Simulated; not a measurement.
{"material": "amorphous SiO₂/largely crystalline HfO₂ with an oxide layer of Mo", "family": "dipole layers between amorphous silica and largely crystalline hafnia", "design": {"dopant": "Mo", "codopant": null, "share": 50}, "added_cations_1e14_per_cm2": {"Mo": 7.26}, "method": "Learned potentials made this structure. NEP89 quenched the two films, and PET-MAD relaxed them, and then, with every mass set to 25 u, melted the middle of the stack at 5000 K, held it at 3200 K for 4.5 ps, cooled it to 1400 K in 9 ps and then to 100 K, and relaxed it. r²SCAN at 500 eV (PAW, Γ point, dipole correction) then relaxed it for up to 12 steps, towards 0.12 eV/Å. Atoms tagged 0 stayed where the potentials put them, and those tagged 2 moved as one body. The undoped stacks' and crystalline oxides' values were calculated beforehand in the DFT code, with the same PAW files. A threshold shift is the vacuum step of a blank, which is the same stack with a layer of HfO₂, less this stack's.", "check_against_measurements": "This method missed its check: for six elements, differences between mean shifts were 0.32 V off, where 0.25 was allowed and predicting no change gives 0.44. That supports a large change's direction, and not its size. The other quantities are unchecked. No measured shift was compared for Mo.", "limits": "There is no silicon channel, gate metal or fixed charge, and the layer was put at the interface by hand. The potentials have no explicit long-range electrostatics. PET-MAD's energies favour large dipoles more than r²SCAN's do, so it probably exaggerates differences between layers. The slab's free faces can set its gap. The melt's height is fixed by an assumed volume for each oxide, which the added thickness mostly repeats.", "note": "This is one small glass. Its step scatters from glass to glass by 0.6 to 1.2 V, depending on the layer, so only the mean of many is a prediction. A state's shares are as the DFT code divides it among the atoms, and another division would give other shares.", "zero_of_the_shifts": "The blank only adds HfO₂ to HfO₂, which should shift nothing, yet its vacuum step lies 0.26 ± 0.05 V from that of the stack with no layer, for an unknown cause. So the zero of these shifts is unsure by about that much, and those from the blank were mostly more negative than the measured ones. This layer's mean shift is negative from the blank and positive from the stack with no layer, so the calculation doesn't show which way it moves a threshold.", "threshold_shift_of_all_cells_V": {"mean": -0.252, "standard_error": 0.083, "cells": 124, "mean_from_the_stack_with_no_layer": 0.008}, "r2SCAN": {"vacuum_step_hafnia_less_silica_eV": -1.976, "slab_gap_eV": 2.752, "highest_filled_state_shares": {"Si": 0.0, "O": 0.95, "Hf": 0.04, "Mo": 0.01}, "lowest_empty_state_shares": {"Si": 0.0, "O": 0.34, "Hf": 0.05, "Mo": 0.6}, "threshold_shift_V": 0.728, "largest_force_left_eV_per_angstrom": 0.093, "dopants": {"Mo": {"effective_coordination_number": 3.94, "oxygen_bond_angstrom": 1.791, "share_of_its_oxygens_on_Si": 0.06, "share_of_its_oxygens_on_Hf": 0.45}}, "Si_O_Si_bridges": 47, "oxygens_on_one_Si": 2, "O_O_bonds": 0}, "structure_from_the_learned_potentials": {"cell_angstrom": [10.5, 10.5, 31.0], "elements": "Si O O O O O O Si O Si O O Si O Si Si O O O O O O O Si O Si Si Si O Si O O Si O Si O O O Si Si O O O O O O Si Si O O O O O O Si Si O O O O O Si Si O O O O Si O Si O Si Hf O O Hf O O Hf Hf Hf O O Hf O O Hf O O O O O O Hf Hf O O Hf O O O O O O O O Hf O O Hf O O Hf Hf O O Hf O O O O O O Hf O Hf O O O Hf O O O Hf Hf Hf Hf O O O O O Hf Hf Mo O Mo O O O Mo O O O O O O O O O O O O Mo Mo O O O Mo O Mo O O O O Mo", "tags": "11101010101011101001100101010110001111101001011000011100110100110100000121111222111222112121221211121112111222122122121122212111121221212121222211111111111111111111111111111111", "positions_angstrom": [[7.299, 4.146, 11.918], [2.851, 10.005, 11.275], [1.57, 5.598, 13.337], [4.388, 4.452, 6.177], [2.328, 7.304, 11.414], [7.135, 4.186, 6.11], [2.081, 2.033, 11.874], [8.097, 5.47, 6.486], [4.6, 1.317, 11.876], [2.338, 1.19, 5.922], [6.395, 1.398, 9.912], [5.652, 2.505, 7.554], [5.892, 7.571, 9.672], [7.232, 6.666, 9.813], [9.986, 5.108, 12.802], [0.326, 8.301, 8.546], [8.402, 8.548, 11.96], [5.387, 7.601, 8.155], [7.51, 8.94, 7.088], [6.842, 0.091, 12.23], [3.989, 6.169, 12.994], [2.685, 3.723, 7.889], [7.8, 0.941, 7.679], [1.458, 3.369, 11.182], [9.202, 10.196, 5.533], [6.159, 1.369, 11.527], [0.176, 9.542, 5.864], [2.637, 5.921, 12.145], [9.549, 5.746, 5.785], [3.193, 1.085, 11.172], [9.976, 6.462, 11.873], [5.148, 8.707, 5.893], [6.307, 1.23, 8.326], [0.181, 9.492, 7.478], [1.871, 8.775, 10.964], [6.203, 5.275, 12.196], [9.669, 8.049, 9.662], [4.817, 6.873, 10.649], [7.361, 5.189, 9.185], [5.132, 10.328, 6.149], [8.488, 4.526, 12.886], [1.743, 5.409, 5.949], [5.978, 4.854, 8.391], [2.543, 4.616, 11.184], [0.517, 6.892, 7.756], [3.343, 1.616, 9.624], [5.313, 6.593, 12.19], [0.481, 6.482, 6.182], [0.49, 7.967, 5.396], [2.345, 2.781, 5.464], [3.814, 0.568, 5.604], [6.317, 8.994, 10.308], [1.673, 8.701, 9.359], [0.171, 3.888, 11.967], [2.765, 4.144, 6.319], [6.256, 7.944, 6.824], [7.727, 4.149, 10.342], [6.006, 7.962, 12.712], [8.501, 5.274, 8.061], [0.281, 6.066, 16.636], [6.557, 0.323, 5.486], [7.849, 10.387, 6.417], [6.886, 9.038, 11.851], [0.441, 8.971, 11.706], [1.267, 0.123, 5.292], [1.105, 2.878, 9.657], [5.297, 0.058, 7.775], [2.272, 2.344, 8.635], [1.971, 1.234, 7.505], [5.749, 4.013, 7.0], [7.004, 6.656, 6.206], [9.725, 7.965, 11.304], [9.931, 2.208, 25.273], [4.222, 9.422, 21.304], [7.164, 4.003, 22.092], [2.975, 8.226, 20.322], [9.787, 0.722, 21.86], [3.533, 3.957, 25.7], [2.091, 7.456, 24.178], [4.682, 5.706, 25.266], [5.66, 5.486, 21.648], [5.641, 2.556, 15.559], [7.076, 7.367, 22.039], [9.93, 5.708, 25.281], [5.931, 5.706, 23.681], [5.973, 0.455, 25.647], [8.318, 4.031, 19.259], [1.064, 9.133, 19.99], [8.782, 7.459, 25.708], [6.073, 6.815, 17.126], [8.785, 0.464, 25.708], [3.292, 9.911, 18.888], [8.783, 3.956, 25.703], [4.68, 9.203, 25.271], [0.132, 9.296, 21.727], [0.681, 9.201, 23.696], [4.479, 5.129, 18.63], [0.716, 5.861, 21.449], [7.338, 2.364, 20.058], [0.724, 3.959, 25.646], [4.506, 6.892, 20.897], [1.49, 4.004, 21.974], [8.389, 1.919, 15.073], [3.209, 9.204, 23.884], [4.613, 3.85, 21.523], [6.822, 5.642, 19.903], [2.606, 5.578, 18.092], [8.46, 2.209, 23.884], [0.725, 0.458, 25.646], [7.346, 7.458, 24.174], [10.024, 0.473, 18.85], [3.533, 7.456, 25.698], [9.932, 9.207, 25.283], [8.391, 7.164, 20.314], [8.46, 9.21, 23.897], [3.205, 5.706, 23.882], [0.862, 2.098, 21.576], [0.688, 2.207, 23.69], [9.098, 9.443, 17.001], [6.946, 0.437, 21.877], [0.679, 5.711, 23.694], [3.212, 2.205, 23.889], [5.974, 3.963, 25.646], [5.969, 2.408, 21.587], [3.534, 0.454, 25.702], [6.078, 9.095, 21.469], [9.91, 2.66, 20.15], [1.772, 0.384, 22.098], [9.478, 5.345, 20.423], [7.348, 0.459, 24.18], [1.876, 7.589, 22.036], [8.458, 5.709, 23.893], [5.973, 7.452, 25.642], [8.617, 0.828, 20.29], [7.344, 3.959, 24.174], [0.465, 2.391, 18.242], [4.68, 2.206, 25.278], [9.834, 7.405, 21.776], [5.934, 2.212, 23.696], [6.49, 8.16, 19.581], [0.724, 7.458, 25.656], [5.934, 9.202, 23.689], [2.095, 3.956, 24.173], [2.097, 0.455, 24.175], [1.323, 6.332, 15.094], [1.27, 1.137, 16.908], [1.203, 0.997, 15.062], [9.292, 3.249, 17.67], [1.833, 6.309, 19.803], [10.101, 5.404, 14.458], [10.408, 9.131, 18.248], [7.472, 0.996, 17.137], [2.57, 0.279, 14.379], [7.753, 4.421, 15.59], [4.821, 1.356, 20.281], [1.226, 7.956, 14.725], [3.961, 1.826, 17.647], [8.422, 5.715, 17.909], [9.768, 7.586, 18.834], [8.287, 7.16, 15.539], [2.801, 6.01, 16.065], [7.298, 9.804, 14.784], [1.917, 1.871, 19.773], [7.081, 2.735, 16.381], [8.861, 5.726, 16.166], [1.259, 8.781, 17.312], [1.661, 3.928, 18.048], [10.129, 10.486, 14.784], [8.434, 0.176, 15.638], [6.77, 2.671, 12.224], [3.51, 1.124, 19.103], [8.665, 9.292, 20.557], [6.715, 3.594, 17.903], [3.811, 7.549, 18.459], [1.039, 2.596, 14.509], [5.443, 6.741, 18.668]]}, "structure_after_r2SCAN": {"cell_angstrom": [10.5, 10.5, 31.0], "elements": "Si O O O O O O Si O Si O O Si O Si Si O O O O O O O Si O Si Si Si O Si O O Si O Si O O O Si Si O O O O O O Si Si O O O O O O Si Si O O O O O Si Si O O O O Si O Si O Si Hf O O Hf O O Hf Hf Hf O O Hf O O Hf O O O O O O Hf Hf O O Hf O O O O O O O O Hf O O Hf O O Hf Hf O O Hf O O O O O O Hf O Hf O O O Hf O O O Hf Hf Hf Hf O O O O O Hf Hf Mo O Mo O O O Mo O O O O O O O O O O O O Mo Mo O O O Mo O Mo O O O O Mo", "tags": "11101010101011101001100101010110001111101001011000011100110100110100000121111222111222112121221211121112111222122122121122212111121221212121222211111111111111111111111111111111", "positions_angstrom": [[7.285, 4.084, 11.893], [2.751, 10.143, 11.317], [1.472, 5.686, 13.365], [4.388, 4.452, 6.177], [2.346, 7.475, 11.572], [7.135, 4.186, 6.11], [2.087, 2.197, 11.898], [8.097, 5.47, 6.486], [4.583, 1.428, 11.894], [2.338, 1.19, 5.922], [6.382, 1.348, 9.921], [5.652, 2.505, 7.554], [5.834, 7.507, 9.679], [7.198, 6.637, 9.847], [9.915, 5.177, 12.817], [0.326, 8.301, 8.546], [8.338, 8.568, 11.925], [5.387, 7.601, 8.155], [7.51, 8.94, 7.088], [6.684, -0.001, 12.268], [3.931, 6.098, 13.003], [2.685, 3.723, 7.889], [7.8, 0.941, 7.679], [1.385, 3.466, 11.158], [9.202, 10.196, 5.533], [6.142, 1.329, 11.534], [0.176, 9.542, 5.864], [2.551, 6.016, 12.174], [9.549, 5.746, 5.785], [3.164, 1.202, 11.206], [9.953, 6.519, 11.874], [5.148, 8.707, 5.893], [6.307, 1.23, 8.326], [0.181, 9.492, 7.478], [1.816, 8.878, 11.002], [6.049, 5.076, 12.127], [9.645, 8.063, 9.64], [4.755, 6.768, 10.625], [7.363, 5.175, 9.186], [5.132, 10.328, 6.149], [8.4, 4.629, 12.879], [1.743, 5.409, 5.949], [5.978, 4.854, 8.391], [2.388, 4.778, 11.142], [0.517, 6.892, 7.756], [3.341, 1.662, 9.643], [5.252, 6.456, 12.16], [0.481, 6.482, 6.182], [0.49, 7.967, 5.396], [2.345, 2.781, 5.464], [3.814, 0.568, 5.604], [6.197, 8.937, 10.33], [1.656, 8.697, 9.399], [0.093, 3.943, 11.98], [2.765, 4.144, 6.319], [6.256, 7.944, 6.824], [7.74, 4.121, 10.328], [6.0, 7.797, 12.693], [8.501, 5.274, 8.061], [0.135, 6.126, 16.718], [6.557, 0.323, 5.486], [7.849, 10.387, 6.417], [6.794, 8.958, 11.853], [0.358, 9.044, 11.691], [1.267, 0.123, 5.292], [1.087, 2.898, 9.648], [5.297, 0.058, 7.775], [2.272, 2.344, 8.635], [1.971, 1.234, 7.505], [5.749, 4.013, 7.0], [7.004, 6.656, 6.206], [9.674, 8.007, 11.278], [9.586, 2.375, 25.442], [3.922, 9.381, 21.492], [6.84, 4.163, 22.267], [2.618, 8.29, 20.452], [9.5, 0.858, 22.026], [3.188, 4.124, 25.868], [1.745, 7.623, 24.347], [4.336, 5.872, 25.435], [5.331, 5.633, 21.791], [5.282, 2.838, 15.662], [6.692, 7.524, 22.199], [9.584, 5.875, 25.45], [5.586, 5.873, 23.85], [5.628, 0.622, 25.816], [8.038, 4.164, 19.34], [0.685, 9.228, 20.143], [8.436, 7.626, 25.877], [5.805, 6.944, 17.326], [8.439, 0.631, 25.877], [2.935, 10.02, 19.113], [8.437, 4.123, 25.872], [4.334, 9.37, 25.44], [-0.207, 9.421, 21.894], [0.335, 9.368, 23.865], [4.098, 5.244, 18.677], [0.357, 6.003, 21.582], [7.024, 2.53, 20.192], [0.379, 4.126, 25.815], [4.063, 6.848, 20.95], [1.146, 4.167, 22.14], [7.944, 2.058, 15.029], [2.863, 9.371, 24.053], [4.311, 3.966, 21.631], [6.492, 5.77, 20.032], [2.218, 5.726, 18.162], [8.115, 2.376, 24.053], [0.379, 0.625, 25.815], [7.001, 7.625, 24.343], [9.701, 0.592, 19.041], [3.187, 7.623, 25.867], [9.586, 9.374, 25.452], [8.012, 7.325, 20.459], [8.114, 9.377, 24.066], [2.86, 5.873, 24.052], [0.555, 2.248, 21.744], [0.342, 2.374, 23.859], [8.884, 9.705, 17.032], [6.674, 0.643, 22.103], [0.334, 5.878, 23.863], [2.866, 2.372, 24.058], [5.628, 4.13, 25.815], [5.675, 2.565, 21.752], [3.188, 0.621, 25.871], [5.8, 9.299, 21.622], [9.616, 2.798, 20.31], [1.479, 0.542, 22.263], [9.136, 5.509, 20.532], [7.002, 0.626, 24.349], [1.51, 7.732, 22.187], [8.113, 5.876, 24.062], [5.627, 7.619, 25.811], [8.303, 0.997, 20.485], [6.999, 4.126, 24.343], [0.196, 2.478, 18.394], [4.334, 2.373, 25.448], [9.467, 7.553, 21.91], [5.588, 2.379, 23.865], [6.09, 8.284, 19.769], [0.378, 7.625, 25.825], [5.589, 9.369, 23.858], [1.75, 4.123, 24.342], [1.751, 0.622, 24.344], [1.19, 6.385, 15.124], [0.858, 1.234, 16.984], [0.862, 1.149, 15.126], [9.042, 3.325, 17.805], [1.438, 6.434, 19.918], [9.972, 5.504, 14.487], [10.076, 9.294, 18.351], [7.123, 1.167, 17.138], [2.243, 0.435, 14.475], [7.563, 4.548, 15.656], [4.591, 1.32, 20.524], [1.122, 8.024, 14.836], [3.697, 1.875, 17.888], [8.208, 5.789, 17.954], [9.287, 7.812, 18.925], [8.155, 7.279, 15.654], [2.627, 6.03, 16.134], [6.982, 9.886, 14.874], [1.644, 1.997, 19.958], [6.76, 2.918, 16.422], [8.71, 5.822, 16.24], [0.955, 8.861, 17.489], [1.382, 4.016, 18.187], [9.778, 10.688, 14.757], [8.098, 0.348, 15.651], [6.902, 2.566, 12.215], [3.237, 1.209, 19.358], [8.236, 9.464, 20.766], [6.467, 3.776, 17.966], [3.432, 7.674, 18.556], [0.749, 2.754, 14.586], [5.055, 6.84, 18.813]]}, "run_times": ["melt and quench of 2 cells with the learned potential PET-MAD, 64 runs (176 atoms): 2,245 to 7,920 s each on 4 vCPUs (AMD EPYC, Intel Xeon).", "r²SCAN relaxation, 128 runs (176 atoms): 134 to 1,519 s each on 16 vCPUs (AMD EPYC, Intel Xeon).", "HSE06 single point, 4 runs (176 atoms): 613 to 1,022 s each on 16 vCPUs (AMD EPYC, Intel Xeon)."]}